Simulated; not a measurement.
{"formula": "Na2TiV2S6", "space_group": "C2/m", "property": "Bader charges", "method": {"name": "r²SCAN, with Bader's analysis of the density", "program": "our DFT code", "known_error": "In our tests on over 100 crystals, our DFT code's and VASP's mean charges of an element differed by 0.01 e in the median, and by about 0.3 e at most, in perchlorates, where our DFT code's match a calculation with all the electrons."}, "notes": ["A Bader charge is not an oxidation state: in a salt it's usually smaller, and in an alloy it also counts how the atoms share the space.", "Our own script averages the atoms' charges, and gives any maximum of the density on a bond between two like atoms of a non-metal or metalloid to those atoms.", "Electrons between the atoms, as in an electride, count as an atom's unless the density has a maximum there.", "The remaining notes are on the crystal's structure and ground state.", "r²SCAN can give a metal moments that are too large, or that the real one lacks, and can choose the wrong order."], "caution": "The crystal's structure or ground state is in some doubt; see the notes after the results.", "structure": {"cell": {"a": 6.063, "b": 10.361, "c": 7.011, "beta": 105.73}, "sites": [["Na", "4g", 0, 0.1728, 0], ["Ti", "2c", 0, 0, 0.5], ["V", "4h", 0, 0.3464, 0.5], ["S", "4i", 0.2675, 0, 0.2868], ["S", "8j", 0.227, 0.1685, 0.7002]], "relaxed_in": "r²SCAN", "starting_structure": "a calculated one from the Alexandria database"}, "values": {"mean_charges_e": {"Na": 0.86, "Ti": 1.87, "V": 1.54, "S": -1.11}, "mean_basin_volumes_Å3": {"Na": 9.2, "Ti": 8.9, "V": 9.5, "S": 27.5}}, "ground_state": {"method": "r²SCAN", "program": "our DFT code", "energy_above_hull_meV_per_atom": 0, "magnetic_order": "ferromagnetic", "kind_of_order_is_decided_in_this_method": false}, "notes_on_the_results": {"notes": ["The remaining notes are on the crystal's structure and ground state.", "The magnetic order is undecided, since the lowest states are too close to rank with confidence.", "The ground state's bands, in r²SCAN, touch or overlap only slightly, and that functional can close a real gap."]}, "run_times": {"this_property": ["Our DFT code, r²SCAN single point with Bader charges (11 atoms, 450 k-points, spin-polarised): 1.7 min on 16 vCPUs (Intel Xeon)."]}}